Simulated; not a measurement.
{"formula": "YFe2Al10", "space_group": "Cmcm", "property": "dilute substitutional solute", "of": {"solute": "Ge"}, "method": {"name": "r²SCAN supercell, relaxed in a fixed cell and corrected for its strain", "program": "dft", "known_error": "In pure non-magnetic metals, plain r²SCAN missed 22 measured heats of solution by 0.13 eV on average and up to 0.5, 32 changes of volume by 0.6 Å³ and up to 3.8, with transition metals' the worst, and 18 bindings with a vacancy by 0.07 eV and up to 0.2, and all three heats at saturation were 0.3 to 0.7 eV too high; no compound was checked; no magnet was checked in this functional."}, "notes": ["One atom of Ge took the place of one of Al or Fe or Y in an antiferromagnetic supercell of 104 atoms that repeats every 12.6 Å, and the atoms were relaxed in the fixed cell. Each of seven unlike sites was calculated.", "An element's sites are numbered in the order in which the structure lists them."], "caution": "Some of these results are doubtful; see the notes after them.", "values": {"heat_of_solution_from_its_element_eV": null, "heat_of_solution_at_saturation_eV": null, "change_of_volume_Å3_per_solute_atom": null}, "structure": {"cell": {"a": 8.882, "b": 10.086, "c": 8.914}, "sites": [["Y", "4c", 0, 0.1251, 0.25], ["Fe", "8d", 0.25, 0.25, 0], ["Al", "8e", 0.2275, 0, 0], ["Al", "8f", 0, 0.1596, 0.5973], ["Al", "8f", 0, 0.3755, 0.0506], ["Al", "8g", 0.1506, 0.6288, 0.25], ["Al", "8g", 0.228, 0.3603, 0.25]], "relaxed_in": "r²SCAN", "starting_structure": "a calculated one from the Materials Project"}, "ground_state": {"method": "r²SCAN", "program": "dft", "energy_above_hull_meV_per_atom": 0, "magnetic_order": "antiferromagnetic"}, "notes_on_the_results": {"notes": ["With the Ge on Fe, a check fails. It changes the moments of atoms over 5.0 Å away by up to 0.7 μB, so the supercell has left the crystal's magnetic state. So the numbers below are only as calculated, and none counts as a value.", "Its heat of solution on Al3 is 0.25 eV, counted from Ge (space group Fd-3m). That is for the growth of the host that favours the solute most, with a chemical potential, counted from the element at 0 K, of −0.11 eV for Al, in equilibrium with solid YAl₃ from the Materials Project and solid YFe₃Al₉ from the Materials Project. The heat would be 0.27 eV on Al4, 0.30 eV on Al2, 0.33 eV on Al5, 0.59 eV on Al1, 1.24 eV on Fe and 1.65 eV on Y, in the growth that favours each. So those differences needn't be site preferences. The Ge prefers the site of Al3 to that of Fe by 1.38 eV where the host is grown poorest in Al, the site of Al3 to that of Fe by 0.88 eV where it is poorest in Fe, and the site of Al3 to that of Fe by 0.97 eV where it is poorest in Y. At saturation the heat on Al3 is 0.54 eV, with chemical potentials, counted from the elements at 0 K, of −0.20 eV for Ge and −0.03 eV for Al, in equilibrium with solid Fe₄Al₁₃ from the Materials Project, solid YAl₂Ge₂ from the Materials Project and solid Y₂FeAl₄Ge₂ (structure by analogy). That heat depends on how stable solid Y₂FeAl₄Ge₂ really is, for which only a predicted structure was used. The higher the heat at saturation, the less dissolves.", "With the Ge on Al3, relaxing moves the nearest atoms: 8 Al by 0.02 Å outwards on average; 2 Fe by 0.01 Å inwards. The Ge ends 0.05 Å off the site, and as nearest neighbours has 8 Al at 2.54 to 3.07 Å, 2 Fe at 2.58 Å and 1 Y at 3.03 Å. By the cell's stress and the host's bulk modulus, each atom of Ge would shrink the crystal by 0.8 Å³, or 5% of a mean atom's volume. The Ge has next to no moment.", "On Al4 the Ge would change the volume by −1.0 Å³, and has 9 Al at 2.56 to 3.06 Å and 2 Fe at 2.66 Å. On Al2 it would change the volume by −0.8 Å³, and has 2 Fe at 2.56 Å and 8 Al at 2.56 to 2.94 Å. On Al5 it would change the volume by −0.6 Å³, and has 2 Fe at 2.49 Å and 8 Al at 2.61 to 2.93 Å. On Al1 it would change the volume by −0.1 Å³, and has 2 Fe at 2.48 Å and 8 Al at 2.69 to 2.86 Å. On Y it would change the volume by +0.3 Å³, ends 0.65 Å off the site, and has 9 Al at 2.63 to 3.15 Å and 2 Fe at 2.91 Å.", "No site between the atoms was calculated. Each cell was relaxed again after the Ge had been pushed 0.3 Å off its place, so that no symmetry could hold it. That lowered the cell's energy by 0.07 eV for the lone Ge on Y, and the results above are for that form. A lower form may still have been missed. Zero-point motion and the entropy of vibrations are left out.", "The remaining notes are on the crystal's structure and ground state.", "Only some starts reach its moments, and DFT often gives such a metal moments that the real one lacks, so this one's may not be real."]}, "run_times": {"this_property": ["Choice of a supercell: 2 s on 16 vCPUs (AMD EPYC).", "r²SCAN single point, 6 runs (spin-polarised): from 2.4 min (52 atoms, 250 k-points) to 26 min (104 atoms, 5×5×5 k-mesh) on 16 vCPUs (AMD EPYC), summing to 71 min.", "r²SCAN single point, 5 runs (104 atoms, 5×5×5 k-mesh, spin-polarised): 11 to 15 min each on 32 vCPUs (AMD EPYC), summing to 59 min.", "r²SCAN relaxation in a fixed cell, 22 runs (104 atoms, 16 k-points, spin-polarised): from 2.6 min (4 steps) to 11 min (5 steps) on 16 vCPUs, summing to 1.7 h.", "Together these used 77 vCPU-hours.", "Its runs, timed or not, include those on the perfect crystal, but not any shared ones behind its elements' energies and its competing phases."]}}